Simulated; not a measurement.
{"formula": "Rb2S", "space_group": "Fm-3m", "property": "relaxed structure and ground state", "method": {"name": "r²SCAN", "program": "VASP 6.6.1", "in_general": "The crystal is relaxed with density functional theory in VASP, a plane-wave PAW code, using r²SCAN, a meta-GGA functional, with spin. DFT starts from a learned potential's guess (PET-MAD or PET-OMat) where that lies near the starting structure, and from the starting structure too where the guess goes far. A few collinear magnetic orders are tried wherever a moment survives, and the relaxation keeps the starting symmetry unless such an order lowers it. All this is at 0 K, for perfectly ordered crystals, without zero-point energy, spin–orbit coupling, a Hubbard U or long-range dispersion forces. VASP gives the energies, forces and stresses, and our own optimiser moves the atoms and the cell, with the stress corrected for the finite cutoff."}, "values": {"volume_Å3_per_atom": 39.13, "density_g_per_cm3": 2.87, "formation_energy_eV_per_atom": -1.214, "cohesive_energy_eV_per_atom": 2.69, "band_gap_eV": 2.36, "least_direct_gap_eV": 2.73, "magnetic_order": "none"}, "structure": {"cell": {"a": 7.772}, "sites": [["Rb", "8c", 0.25, 0.25, 0.25], ["S", "4a", 0, 0, 0]], "relaxed_in": "r²SCAN", "starting_structure": "a measured one from the Crystallography Open Database", "before_relaxation": {"space_group": "Fm-3m", "cell": {"a": 7.65}, "sites": [["Rb", "8c", 0.25, 0.25, 0.25], ["S", "4a", 0, 0, 0]]}}, "measured": ["Measured at an unlisted temperature: a = 7.650 Å (Wyckoff, Crystal Structures, volume 1, 1963; COD 9009068). The relaxed volume is 4.9% larger."], "notes_on_the_results": {"notes": ["Relaxed Rb₂S: space group Fm-3m, 3 atoms in the primitive cell, 39.13 Å³ per atom, 2.87 g/cm³", "Neighbours: Rb has 4 S at 3.37 Å [RbS₄ tetrahedron]. S has 8 Rb at 3.37 Å [SRb₈ cube]. The shortest Rb–Rb distance is 3.89 Å.", "Formation energy: −1.214 eV per atom, from bcc Rb (space group Im-3m) and orthorhombic S₈ (space group Fddd).", "Cohesive energy: 2.69 eV per atom, from free atoms. The elements' own are Rb 0.75, S 2.93.", "Magnetism: no moments survive from a start with parallel spins.", "Band gap (r²SCAN): 2.36 eV, indirect, from X to Γ. The least direct gap is 2.73 eV, at Γ."]}, "run_times": {"this_calculation": ["VASP, r²SCAN single point (3 atoms, 4×4×4 k-mesh, spin-polarised, light settings): 2.5 min on 4 vCPUs (Intel Xeon).", "The learned potential PET-OMat, finite-difference Hessian to precondition DFT's relaxation, 2 runs (3 atoms): 7 to 8 s each on 4 vCPUs (Intel Xeon).", "VASP, r²SCAN relaxation, 2 runs (3 atoms, 3 steps): 71 s (6×6×6 k-mesh) and 82 s (4×4×4 k-mesh) on 4 vCPUs (Intel Xeon).", "VASP, r²SCAN single point with band energies (3 atoms, 5×5×5 k-mesh, bands at 38 k-points): 44 s on 4 vCPUs (Intel Xeon).", "Together these used 24 vCPU-minutes."]}}